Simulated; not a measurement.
{"formula": "RbTl(SO4)2", "space_group": "R32", "property": "Seebeck coefficient against doping and temperature", "of": {"carriers": "holes"}, "method": {"name": "Boltzmann equation at a constant relaxation time, on r²SCAN's bands with spin–orbit coupling", "program": "The DFT code and BoltzTraP2 26.3.1", "known_error": "In our only tests with gaps over 1 eV in r²SCAN, on three oxides and TiCoSb, whose gaps reach 2.2 eV, it fell short of all 14 measured coefficients, typically by a third. Our checks add no k-points between the lines that a note describes, so a value can occasionally be off by several times what they show, above all where many bands cross near an edge, as in a supercell."}, "notes": ["Each mass is that of one parabolic band with as many holes and the same conductivity or Seebeck coefficient.", "The values without an axis are for grains of all orientations side by side.", "While one sign of carrier conducts, the coefficient depends on how the relaxation time changes with energy, and not on its length. The second set of values has scattering in proportion to the density of states, which in doped crystals missed measurements by more, nearly always falling short, and sometimes had the wrong sign.", "Doping only moves the Fermi level in the static crystal's bands, which is crude at 10²¹ per cm³. Phonon drag and polarons are left out, and whether the crystal can be so doped or so heated isn't calculated.", "The remaining notes are on the crystal's structure and ground state.", "A real form can lie above another if it is made at high pressure or temperature. DFT can also misrank two forms, as r²SCAN puts rutile above anatase, and hcp Co above bcc.", "The gap in r²SCAN is typically 20 to 30% too narrow, by our tests."], "caution": "Some of these results are doubtful; see the notes after them.", "values": {"net_doping_per_cm3": [1e+18, 1e+19, 1e+20, 1e+21], "seebeck_coefficient_microvolt_per_K": {"300 K": [693, 495, 302, 131], "600 K": [786, 588, 390, 199], "900 K": [833, 634, 436, 241]}, "seebeck_coefficient_with_scattering_by_density_of_states_microvolt_per_K": {"300 K": [609, 411, 220, 65], "600 K": [717, 519, 322, 136], "900 K": [781, 583, 385, 193]}, "seebeck_coefficient_by_axis_microvolt_per_K": {"a": {"300 K": [704, 506, 312, 141], "600 K": [800, 601, 404, 212], "900 K": [847, 648, 450, 254]}, "c": {"300 K": [680, 482, 288, 114], "600 K": [763, 565, 367, 174], "900 K": [804, 606, 408, 210]}}, "conductivity_over_relaxation_time_1e18_per_ohm_m_s": {"300 K": [0.0071, 0.07, 0.69, 5.8], "600 K": [0.0045, 0.044, 0.44, 3.9], "900 K": [0.0031, 0.031, 0.3, 2.8]}, "conductivity_over_relaxation_time_by_axis_1e18_per_ohm_m_s": {"a": {"300 K": [0.006, 0.06, 0.59, 5.2], "600 K": [0.0042, 0.042, 0.42, 3.8], "900 K": [0.0031, 0.031, 0.31, 2.9]}, "c": {"300 K": [0.0091, 0.091, 0.87, 6.8], "600 K": [0.0049, 0.049, 0.49, 4.1], "900 K": [0.003, 0.03, 0.3, 2.7]}}, "fermi_level_below_the_valence_band_top_eV": {"300 K": [-0.14, -0.08, -0.02, 0.06], "600 K": [-0.36, -0.24, -0.12, 0.01], "900 K": [-0.6, -0.42, -0.24, -0.05]}, "conductivity_mass_in_electron_masses": {"300 K": [4.0, 4.0, 4.1, 4.9], "600 K": [6.3, 6.3, 6.4, 7.2], "900 K": [9.2, 9.2, 9.3, 10]}, "seebeck_mass_in_electron_masses": {"300 K": [4.7, 4.7, 4.8, 5.0], "600 K": [4.8, 4.8, 4.8, 4.8], "900 K": [4.6, 4.6, 4.6, 4.5]}, "highest_power_factor_over_relaxation_time_1e10_W_per_m_K2_s": {"300 K": 10, "600 K": 16, "900 K": 16}, "doping_at_that_power_factor_per_cm3": {"300 K": 7e+20, "600 K": 1e+21, "900 K": 1e+21}, "seebeck_coefficient_at_that_power_factor_microvolt_per_K": {"300 K": 156, "600 K": 199, "900 K": 241}, "gap_of_these_bands_eV": 2.72}, "structure": {"cell": {"a": 4.903, "c": 25.857}, "sites": [["Rb", "3a", 0, 0, 0], ["Tl", "3b", 0, 0, 0.5], ["S", "6c", 0, 0, 0.2415], ["O", "6c", 0, 0, 0.2976], ["O", "18f", 0.0052, 0.7159, 0.2219]], "relaxed_in": "r²SCAN", "starting_structure": "a calculated one from the Materials Project"}, "ground_state": {"method": "r²SCAN", "program": "dft", "energy_above_hull_meV_per_atom": 13, "magnetic_order": "none"}, "notes_on_the_results": {"notes": ["The bands have a gap of 2.72 eV, against a gap of 2.72 eV without spin–orbit coupling.", "Within 0.3 eV of their top, the valence bands have maxima at a point near k = (0, 0, 0.54) (2 valleys, in one spin–orbit branch), at a point near k = (0, 0, 0.54) (2 valleys, in one spin–orbit branch, 0.02 eV lower), at Γ (one valley, 0.06 eV lower) and at the zone-boundary point k = (0, 0, 1.5) (one valley, 0.12 eV lower). Here k is in the reciprocal axes of the conventional cell. Valleys with a barrier of under 15 meV between them count as one. Where the coupling parts the spins, a valley that is named for a point may lie beside it. Where two bands cross, the interpolation can make the crossing look like a valley.", "The sums count the calculated bands' states within 1.2 eV of the band edges, with BoltzTraP2's limit on the Fermi function's argument (fd._FD_XMAX) set to 60. For the second set, our script finds the mean squared velocity at each energy in bins of 0.005 meV, on up to eight randomly shifted k-meshes.", "BoltzTraP2 interpolated the bands from 141 k-points that symmetry leaves distinct, and misses further points near the edges by about 2 meV. The crystal's lattice planes lie up to 8.6 Å apart, so each k-point near a band edge was put on a line of 16 across the zone, at right angles to those planes. As a check, the sums were repeated with lines of half as many, and with a Fourier series that is smoother from one line to the next, each time with other random shifts. That changes the given tables of Seebeck coefficients and conductivities by 5% or less, with a coefficient's size taken as at least 86 μV/K and at most 500.", "The highest power factor is sought among the dopings of 10¹⁷ to 10²¹ per cm³ that give the coefficient the carriers' own sign, and leave the Fermi level within 0.5 eV of the gap. At 600 and 900 K it is still rising at one of those limits.", "The remaining notes are on the crystal's structure and ground state.", "The crystal lies 13 meV per atom above another structure of this formula, one from OQMD in space group C2."]}, "run_times": {"this_property": ["r²SCAN+SOC single point with band energies, 2 runs (12 atoms, 50 k-points): 17 s (bands at 35 k-points) and 29 s (bands at 34 k-points) on 16 vCPUs (Intel Xeon).", "r²SCAN+SOC single point with band energies (12 atoms, 50 k-points, bands at 102 k-points): 3.0 min on 4 vCPUs (Intel Xeon).", "BoltzTraP2, band interpolation and Boltzmann transport, 3 runs (12 atoms, 14 bands): from 21 s to 26 s (both of those: 141 irreducible k-points) on 4 vCPUs (AMD EPYC), summing to 72 s.", "BoltzTraP2, band interpolation and search for valleys (12 atoms, 14 bands, 45 irreducible k-points): 3 s on 4 vCPUs (AMD EPYC).", "Together these used 29 vCPU-minutes."]}}